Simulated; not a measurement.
{"series": "Ions by the loss of X from Ga(NMe2)X2, in the gas", "what_changes": "the ligand X", "about": "These values are gathered from the members' own records, and the series may have further members that aren't given here. A pair of members is compared in the methods that have both. The methods disagree on it if two put it in opposite orders, each by more than any stated margin, and it's otherwise too close to tell if one is within that margin. Signs are counted likewise. A percentage is null where the mean size is within the margin. Agreement between methods doesn't show that they're right.", "quantities": [{"quantity": "the threshold at 0 K of dissociative attachment, with the electron on what is lost, in eV", "methods_and_checks": ["A threshold is the least energy that an electron has to bring for the parts at rest, with no barrier or resonance calculated, and a negative one means that the step gives out energy. Single points in PySCF, in a triple-zeta basis with diffuse functions (quadruple zeta for CCSD(T)), on ωB97X-D3(BJ) structures, with a shared spin–orbit shift and, unless the value is vertical, zero-point energy. A member may never have been made. Each ion has the lowest form that any start reached. Other isomers weren't searched for, and may lie lower. Thresholds of attachment aren't checked against measurements."], "members": [{"member": "e⁻ + GaH2(NMe2) → GaH(NMe2) + H⁻ (X = H)", "ωB97M-V": 2.72, "PBE0-D3(BJ)": 2.76, "r²SCAN-D4": 2.69, "B2GP-PLYP-D3(BJ)": 2.91, "CCSD(T)": 2.79}, {"member": "e⁻ + GaMe2(NMe2) → GaMe(NMe2) + CH3⁻ (X = Me)", "ωB97M-V": 3.25, "PBE0-D3(BJ)": 3.25, "r²SCAN-D4": 3.15, "B2GP-PLYP-D3(BJ)": 3.27, "CCSD(T)": 3.26}, {"member": "e⁻ + GaCl2(NMe2) → GaCl(NMe2) + Cl⁻ (X = Cl)", "ωB97M-V": 0.78, "PBE0-D3(BJ)": 0.78, "r²SCAN-D4": 0.73, "B2GP-PLYP-D3(BJ)": 0.83, "CCSD(T)": 0.87}], "agreement": {"margin": 0.05, "all methods": {"on_each_member's_sign": {"agree": 3, "disagree": 0}, "on_each_pair's_order": {"agree": 3, "disagree": 0}}, "PBE0-D3(BJ) against ωB97M-V": {"on_each_member's_sign": {"agree": 3, "disagree": 0}, "on_each_pair's_order": {"agree": 3, "disagree": 0}, "mean_difference": 0.0133, "mean_absolute_difference_as_percent_of_the_mean_size": 0.6, "mean_absolute_difference_in_changes_between_members_as_percent_of_their_mean_size": 1.6}, "r²SCAN-D4 against ωB97M-V": {"on_each_member's_sign": {"agree": 3, "disagree": 0}, "on_each_pair's_order": {"agree": 3, "disagree": 0}, "mean_difference": -0.06, "mean_absolute_difference_as_percent_of_the_mean_size": 2.7, "mean_absolute_difference_in_changes_between_members_as_percent_of_their_mean_size": 2.8}, "B2GP-PLYP-D3(BJ) against ωB97M-V": {"on_each_member's_sign": {"agree": 3, "disagree": 0}, "on_each_pair's_order": {"agree": 3, "disagree": 0}, "mean_difference": 0.0867, "mean_absolute_difference_as_percent_of_the_mean_size": 3.9, "mean_absolute_difference_in_changes_between_members_as_percent_of_their_mean_size": 6.9}, "CCSD(T) against ωB97M-V": {"on_each_member's_sign": {"agree": 3, "disagree": 0}, "on_each_pair's_order": {"agree": 3, "disagree": 0}, "mean_difference": 0.0567, "mean_absolute_difference_as_percent_of_the_mean_size": 2.5, "mean_absolute_difference_in_changes_between_members_as_percent_of_their_mean_size": 3.2}}}, {"quantity": "the threshold at 0 K of dissociative ionisation, in eV", "methods_and_checks": ["A threshold is the least energy that an electron has to bring for the parts at rest, with no barrier or resonance calculated, and a negative one means that the step gives out energy. Single points in PySCF, in a triple-zeta basis with diffuse functions (quadruple zeta for CCSD(T)), on ωB97X-D3(BJ) structures, with a shared spin–orbit shift and, unless the value is vertical, zero-point energy. A member may never have been made. Each ion has the lowest form that any start reached. Other isomers weren't searched for, and may lie lower. The check that follows covers only the members that are marked as within it. On 16 measured thresholds of dissociative ionisation (of halomethanes, three hydrides and three carbonyls), ωB97M-V is off by a mean of 0.25 eV (2.1%), which passes the limit of 3% that was set beforehand, as do its trends."], "members": [{"member": "e⁻ + GaH2(NMe2) → GaH(NMe2)⁺ + H + 2 e⁻ (X = H)", "ωB97M-V": 10.02, "PBE0-D3(BJ)": 9.92, "r²SCAN-D4": 10.05, "B2GP-PLYP-D3(BJ)": 9.91, "CCSD(T)": 10.08}, {"member": "e⁻ + GaMe2(NMe2) → GaMe(NMe2)⁺ + CH3 + 2 e⁻ (X = Me)", "ωB97M-V": 9.38, "PBE0-D3(BJ)": 9.28, "r²SCAN-D4": 9.22, "B2GP-PLYP-D3(BJ)": 9.27, "CCSD(T)": 9.44}, {"member": "e⁻ + GaCl2(NMe2) → GaCl(NMe2)⁺ + Cl + 2 e⁻ (X = Cl)", "note": "In ωB97M-V the form found of GaCl(NMe2)⁺ lies 0.72 eV above GaCl and NMe2⁺ (rearranged), so it's at best metastable, and a loose complex of those would be lower.", "ωB97M-V": 11.58, "PBE0-D3(BJ)": 11.54, "r²SCAN-D4": 11.63, "B2GP-PLYP-D3(BJ)": 11.51, "CCSD(T)": 11.61}], "agreement": {"margin": 0.05, "all methods": {"on_each_member's_sign": {"agree": 3, "disagree": 0}, "on_each_pair's_order": {"agree": 3, "disagree": 0}}, "PBE0-D3(BJ) against ωB97M-V": {"on_each_member's_sign": {"agree": 3, "disagree": 0}, "on_each_pair's_order": {"agree": 3, "disagree": 0}, "mean_difference": -0.08, "mean_absolute_difference_as_percent_of_the_mean_size": 0.8, "mean_absolute_difference_in_changes_between_members_as_percent_of_their_mean_size": 2.7}, "r²SCAN-D4 against ωB97M-V": {"on_each_member's_sign": {"agree": 3, "disagree": 0}, "on_each_pair's_order": {"agree": 3, "disagree": 0}, "mean_difference": -0.0267, "mean_absolute_difference_as_percent_of_the_mean_size": 0.8, "mean_absolute_difference_in_changes_between_members_as_percent_of_their_mean_size": 9.5}, "B2GP-PLYP-D3(BJ) against ωB97M-V": {"on_each_member's_sign": {"agree": 3, "disagree": 0}, "on_each_pair's_order": {"agree": 3, "disagree": 0}, "mean_difference": -0.0967, "mean_absolute_difference_as_percent_of_the_mean_size": 0.9, "mean_absolute_difference_in_changes_between_members_as_percent_of_their_mean_size": 1.8}, "CCSD(T) against ωB97M-V": {"on_each_member's_sign": {"agree": 3, "disagree": 0}, "on_each_pair's_order": {"agree": 3, "disagree": 0}, "mean_difference": 0.05, "mean_absolute_difference_as_percent_of_the_mean_size": 0.5, "mean_absolute_difference_in_changes_between_members_as_percent_of_their_mean_size": 1.4}}}, {"quantity": "the threshold at 0 K of dissociative attachment, with the electron on what remains, in eV", "methods_and_checks": ["A threshold is the least energy that an electron has to bring for the parts at rest, with no barrier or resonance calculated, and a negative one means that the step gives out energy. Single points in PySCF, in a triple-zeta basis with diffuse functions (quadruple zeta for CCSD(T)), on ωB97X-D3(BJ) structures, with a shared spin–orbit shift and, unless the value is vertical, zero-point energy. A member may never have been made. Each ion has the lowest form that any start reached. Other isomers weren't searched for, and may lie lower. Thresholds of attachment aren't checked against measurements."], "members": [{"member": "e⁻ + GaH2(NMe2) → GaH(NMe2)⁻ + H (X = H)", "ωB97M-V": 2.13, "PBE0-D3(BJ)": 2.08, "r²SCAN-D4": 2.12, "B2GP-PLYP-D3(BJ)": 2.18, "CCSD(T)": 2.18}, {"member": "e⁻ + GaMe2(NMe2) → GaMe(NMe2)⁻ + CH3 (X = Me)", "ωB97M-V": 2.02, "PBE0-D3(BJ)": 2.0, "r²SCAN-D4": 1.84, "B2GP-PLYP-D3(BJ)": 2.03, "CCSD(T)": 2.02}, {"member": "e⁻ + GaCl2(NMe2) → GaCl(NMe2)⁻ + Cl (X = Cl)", "ωB97M-V": 1.96, "PBE0-D3(BJ)": 2.02, "r²SCAN-D4": 2.03, "B2GP-PLYP-D3(BJ)": 2.04, "CCSD(T)": 2.02}], "agreement": {"margin": 0.05, "all methods": {"on_each_member's_sign": {"agree": 3, "disagree": 0}, "on_each_pair's_order": {"agree": 2, "disagree": 1}}, "PBE0-D3(BJ) against ωB97M-V": {"on_each_member's_sign": {"agree": 3, "disagree": 0}, "on_each_pair's_order": {"agree": 2, "disagree": 0, "too_close_to_tell": 1}, "mean_difference": -0.00333, "mean_absolute_difference_as_percent_of_the_mean_size": 2.1, "mean_absolute_difference_in_changes_between_members_as_percent_of_their_mean_size": 64.7}, "r²SCAN-D4 against ωB97M-V": {"on_each_member's_sign": {"agree": 3, "disagree": 0}, "on_each_pair's_order": {"agree": 2, "disagree": 1}, "mean_difference": -0.04, "mean_absolute_difference_as_percent_of_the_mean_size": 4.3, "mean_absolute_difference_in_changes_between_members_as_percent_of_their_mean_size": 147.1}, "B2GP-PLYP-D3(BJ) against ωB97M-V": {"on_each_member's_sign": {"agree": 3, "disagree": 0}, "on_each_pair's_order": {"agree": 2, "disagree": 0, "too_close_to_tell": 1}, "mean_difference": 0.0467, "mean_absolute_difference_as_percent_of_the_mean_size": 2.3, "mean_absolute_difference_in_changes_between_members_as_percent_of_their_mean_size": 41.2}, "CCSD(T) against ωB97M-V": {"on_each_member's_sign": {"agree": 3, "disagree": 0}, "on_each_pair's_order": {"agree": 2, "disagree": 0, "too_close_to_tell": 1}, "mean_difference": 0.0367, "mean_absolute_difference_as_percent_of_the_mean_size": 1.8, "mean_absolute_difference_in_changes_between_members_as_percent_of_their_mean_size": 35.3}}}]}